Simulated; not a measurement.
{"formula": "ReTc", "space_group": "P-6m2", "property": "orbital make-up of the electronic states", "method": {"name": "r²SCAN, with Löwdin's projections of the states", "program": "our DFT code", "known_error": "In our tests on 61 crystals, our DFT code and VASP agreed within 0.05 eV on a centre and 1 point on a share nine times in ten, but another choice of orbitals often changes a share by 10 to 60% of itself, and typically moves a centre by 0.1 eV, or by 0.3 for an early metal's d and 0.7 for a metal's p."}, "notes": ["Our DFT code projects the states on free atoms' orbitals, made orthogonal by Löwdin's method, and our own script averages over energy, so counts and shares are approximate.", "A shell's centre is the mean energy of the middle 80% of its filled states, over all its element's atoms, and its marks are the means around their 10% and 90% points. Its count includes its share of the bonds, so a formally empty shell has one too.", "Energies are from the Fermi level, and states are counted down to −12 eV. A shell may have gaps between its marks, so its centre is a mean and needn't be a level. Weight in a distant band can pull a mark far out, and the centre too.", "Densities of states are of both spins, and are converged to about 5%, except beside narrow peaks and in dips. Those at the Fermi level are averaged over about 0.1 eV, so beside a steep edge they take in its tail.", "The rest of the states lies in shells that aren't named, such as most elements' outer s, or in no orbital, as between the atoms. Most metals' empty p shells aren't projected on, so their neighbours' counts and shares take in part of that weight.", "These states are calculated without spin–orbit coupling, which would split Re 5d."], "structure": {"cell": {"a": 2.746, "c": 4.429}, "sites": [["Re", "1a", 0, 0, 0], ["Tc", "1d", "1/3", "2/3", 0.5]], "relaxed_in": "r²SCAN", "starting_structure": "a calculated one from the Materials Project"}, "values": {"filled_shells": {"Re 5d": {"electrons_per_atom": 5.9, "centre_eV": -2.98, "lower_mark_eV": -5.5, "upper_mark_eV": -0.7}, "Tc 4d": {"electrons_per_atom": 6.1, "centre_eV": -2.64, "lower_mark_eV": -5.3, "upper_mark_eV": -0.5}}, "states_at_the_fermi_level_per_eV_per_atom": 0.81, "mean_states_per_eV_per_atom_in_ranges_from_the_fermi_level": {"−1.5 to 0 eV": 1.27, "−0.3 to 0 eV": 0.94, "0 to 0.3 eV": 0.77, "0 to 1.5 eV": 0.69}, "shares_at_the_fermi_level_percent": {"Tc 4d": 50, "Re 5d": 38, "the rest": 12}, "states_at_the_fermi_level_per_eV_per_atom_of_its_element": {"Re 5d": 0.62, "Tc 4d": 0.8}}, "ground_state": {"method": "r²SCAN", "program": "our DFT code", "energy_above_hull_meV_per_atom": 2, "magnetic_order": "none"}, "notes_on_the_results": {"notes": ["Within 1.5 eV of the Fermi level the density of states, per eV and atom and averaged over about 0.1 eV, is highest (1.53) at −0.75 eV. It stays above half of that from −2.43 to +0.03 eV, which reaches beyond those 1.5 eV. Within 1.5 eV of the Fermi level it is lowest (0.61) at +1.30 eV."]}, "run_times": {"this_property": ["Our DFT code, r²SCAN single point with density of states (2 atoms, 1,800 k-points, 10,935-point k-mesh for the density of states): 9 s on 4 vCPUs (AMD EPYC)."]}}